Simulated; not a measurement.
{"formula": "Ba5Pt2O9", "space_group": "P321", "property": "lattice thermal conductivity", "of": {"temperature_K": 600}, "method": {"name": "the phonons' Boltzmann equation with three-phonon, four-phonon and isotope scattering, and wave-like tunnelling between branches, on forces from r²SCAN", "program": "The DFT code, phono3py 4.13 and FourPhonon 1.3, with our own scripts for the force constants", "known_error": "In our test of r²SCAN near 300 K on 7 crystals with such strongly damped phonons, it was typically a factor of 1.4 from the measured value, and mostly too low."}, "notes": ["The crystal is taken as perfectly ordered, and any mixing of its elements on one kind of site, as in a solid solution, would usually lower the conductivity, and greatly if their masses differ widely.", "The conductivity is a mean over directions, for the perfect lattice as it is at 0 K, whether or not that survives to this temperature.", "The force constants were fitted to the forces in 48 randomly displaced supercells, with Born charges found by perturbation theory with r²SCAN.", "The strongest bonds set the cubic forces' share, which says little of a loosely held atom.", "The carriers' medians are weighted by the heat that each mode carries, and that of the free path needn't be the product of the other two. These medians follow whichever modes still carry the heat, so more scattering can raise them.", "Branches are counted from the lowest at each wavevector.", "The phonons' mesh has 125 wavevectors, and a listed mode's share of the heat is that of all its equivalent wavevectors together. The modes nearest Γ also stand for the longer waves that the mesh misses, so their shares, and those of the lowest frequencies, depend on the mesh.", "Tunnelling between branches is in the conductivity, and is left out of the shares of the heat and of the medians.", "An element's sites are numbered in the order in which the structure lists them.", "Wavevectors q are in the reciprocal axes of the conventional cell.", "The values leave out spin–orbit coupling.", "The remaining notes are on the crystal's structure and ground state.", "In our tests on compounds of Rh, Ir, Pd, Pt or Au with oxygen or a halogen, the gap in r²SCAN was typically 30 to 50% narrower than HSE06's, which may itself be too wide.", "With spin–orbit coupling a gap in r²SCAN is usually too narrow, so it needn't be nearer the real one than the gap without."], "caution": "Some of these results are doubtful; see the notes after them.", "structure": {"cell": {"a": 10.188, "c": 8.926}, "sites": [["Ba", "1a", 0, 0, 0], ["Ba", "2d", "1/3", "2/3", 0.2466], ["Ba", "3e", 0.6339, 0, 0], ["Ba", "3f", 0.6697, 0, 0.5], ["Ba", "6g", 0.0313, 0.3347, 0.7361], ["Pt", "2c", 0, 0, 0.3458], ["Pt", "2d", "1/3", "2/3", 0.5912], ["Pt", "2d", "1/3", "2/3", 0.9001], ["O", "3f", 0.1484, 0, 0.5], ["O", "6g", 0.0069, 0.8329, 0.2215], ["O", "6g", 0.1718, 0.6497, 0.7458], ["O", "6g", 0.1754, 0.4897, 0.0251], ["O", "6g", 0.1764, 0.4938, 0.4664]], "relaxed_in": "r²SCAN", "starting_structure": "a calculated one from the Materials Project"}, "values": {"conductivity_W_per_m_K": 1.1, "conductivity_by_axis_W_per_m_K": {"a": 0.96, "b": 0.96, "c": 1.4}, "isotopically_pure_conductivity_W_per_m_K": 1.1, "conductivity_in_100_nm_grains_W_per_m_K": 1.0, "conductivity_by_axis_within_one_100_nm_grain_W_per_m_K": {"a": 0.86, "b": 0.86, "c": 1.3}, "frequency_below_which_heat_is_carried_in_100_nm_grains_cm-1": {"50%": 42, "90%": 163}, "percent_of_heat_by_the_lowest_three_branches_in_100_nm_grains": 59, "lattice_thermal_diffusivity_mm2_per_s": 0.47, "isochoric_heat_capacity_MJ_per_m3_K": 2.37, "heat_carriers": {"median_free_path_nm": 12, "median_speed_km_per_s": 2.0, "median_lifetime_ps": 4.7, "percent_of_heat_capacity_that_carries_half_the_heat": 0.49}, "frequency_below_which_heat_is_carried_cm-1": {"50%": 35, "90%": 150}, "percent_of_heat_by_frequency_cm-1": {"0 to 25": 16, "25 to 50": 51, "50 to 75": 10, "75 to 100": 5, "100 to 125": 5, "125 to 150": 4, "150 to 175": 4, "175 to 200": 0, "200 to 225": 0, "225 to 250": 1, "over 250": 4}, "percent_of_heat_by_branch": {"1": 16, "2": 25, "3": 24, "4": 2, "5": 3, "6": 1, "7 to 144": 29}, "modes_that_carry_the_most_heat": [{"branch": 3, "at": "q = (1/5, 0, 0)", "equivalent_wavevectors": 6, "frequency_cm-1": 31, "speed_km_per_s": 4.0, "lifetime_ps": 10, "percent_of_heat": 11.1}, {"branch": 2, "at": "q = (1/5, 0, 0)", "equivalent_wavevectors": 6, "frequency_cm-1": 16, "speed_km_per_s": 2.2, "lifetime_ps": 21, "percent_of_heat": 6.8}, {"branch": 3, "at": "q = (0, 0, 1/5)", "equivalent_wavevectors": 2, "frequency_cm-1": 35, "speed_km_per_s": 4.3, "lifetime_ps": 9.0, "percent_of_heat": 4.2}, {"branch": 2, "at": "q = (1/5, 0, 1/5)", "equivalent_wavevectors": 6, "frequency_cm-1": 26, "speed_km_per_s": 2.3, "lifetime_ps": 11, "percent_of_heat": 3.6}, {"branch": 2, "at": "q = (0, 1/5, 1/5)", "equivalent_wavevectors": 6, "frequency_cm-1": 26, "speed_km_per_s": 2.3, "lifetime_ps": 11, "percent_of_heat": 3.4}, {"branch": 3, "at": "q = (0, 1/5, 1/5)", "equivalent_wavevectors": 6, "frequency_cm-1": 42, "speed_km_per_s": 3.5, "lifetime_ps": 4.5, "percent_of_heat": 3.4}, {"branch": 3, "at": "q = (1/5, 0, 1/5)", "equivalent_wavevectors": 6, "frequency_cm-1": 43, "speed_km_per_s": 3.4, "lifetime_ps": 4.7, "percent_of_heat": 3.4}, {"branch": 1, "at": "q = (1/5, 0, 0)", "equivalent_wavevectors": 6, "frequency_cm-1": 15, "speed_km_per_s": 1.9, "lifetime_ps": 12, "percent_of_heat": 2.9}], "heat_capacity_weighted_anharmonic_linewidth_percent_of_frequency": 4.5, "cubic_forces_at_classical_thermal_displacements_percent_of_harmonic": 24, "four_phonon_percent_of_heat_carrying_phonons_scattering": 11, "tunnelling_percent_of_conductivity": 42}, "ground_state": {"method": "r²SCAN", "program": "dft", "energy_above_hull_meV_per_atom": 0, "magnetic_order": "none"}, "notes_on_the_results": {"notes": ["The conductivity would be 7% higher without four-phonon scattering, and unchanged in the relaxation-time approximation.", "Our own correction for the longest sound waves, which phono3py's mesh samples poorly, gives 11% of the conductivity.", "The grains' walls are taken to scatter every phonon. The conductivity in grains includes 0.46 W/(m K) of tunnelling, which was calculated again with the walls' scattering added to the modes' widths. The values by axis within one grain include tunnelling.", "Tunnelling isn't calculated again for the mean values without four-phonon scattering and with one isotope of each element, but is held at 0.46 W/(m K).", "By the fitted force constants, the lowest optical mode at Γ is 47 cm⁻¹, moving the atoms mostly along c, with 46% of its kinetic energy on Pt (26% on Pt1 and 11% on Pt3), 38% on Ba (12% on Ba5 and 11% on Ba1) and 16% on O; and the lowest mode of the waves that double the cell, at A, is 33 cm⁻¹, moving the atoms mostly perpendicular to c, with 64% of its kinetic energy on Ba (25% on Ba5 and 21% on Ba4), 25% on Pt (14% on Pt2) and 11% on O. Under 40 cm⁻¹ the fit can be off by tens of cm⁻¹, and can hide a weak instability. A mode can be low because its atoms are heavy, so these shares needn't show which atom is held most loosely.", "At 600 K its phonons are strongly damped. Heat then also shifts their frequencies, which is left out, and can change the value by a third or more.", "A separate calculation of its harmonic spectrum, by frozen waves, found no imaginary mode at its own wavevectors.", "The remaining notes are on the crystal's structure and ground state.", "The ground state's band edges weren't searched for again with spin–orbit coupling, so its gap with that may be too wide."]}, "run_times": {"this_property": ["Drawing of randomly displaced supercells: 4 s on 4 vCPUs (AMD EPYC).", "r²SCAN single point, 52 runs: from 13 s (144 atoms, 2 k-points) to 2.2 min (240 atoms, 4 k-points) on 16 vCPUs, summing to 32 min.", "r²SCAN DFPT permittivity and Born charges with their ground state (48 atoms, 3×3×3 k-mesh, further k-points of its own for the field's response): 45 s on 16 vCPUs (AMD EPYC).", "phono3py and FourPhonon, phonon Boltzmann transport with three-phonon scattering and randomly sampled four-phonon processes, after a fit of force constants to given forces (48 atoms, 125 three-phonon q-points): 13 min on 16 vCPUs (AMD EPYC).", "Together these used 12 vCPU-hours."]}}